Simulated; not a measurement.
{"formula": "V2Ni", "space_group": "P4_2/mnm", "property": "magnetic ground state among collinear orders", "method": {"name": "r²SCAN", "program": "dft", "known_error": "On metals of V to Ni other than oxides and halides in our tests, it told rightly whether a magnet has a net moment or is an antiferromagnet in 82 of 96, made strong magnets' net moments 14% too large on average, and gave moments to 13 of 22 that have no magnetic order. Its competing phases and elements may have used any of our builds. Put on one zero, their energies agreed within 0.13 meV per atom in nine of ten, but about one magnetic run in fifty ended in another state."}, "notes": ["The moments are spins alone, and a site's is that within a sphere whose radius is about 0.4 of its atom's shortest bond.", "A label such as V1 counts that element's sites, in the structure's order.", "Moments that are too large can reverse the polarisation's sign, as they do in iron.", "In our tests r²SCAN made most magnetic metals' net moments too large, a few by over half. A weak moment can be several times too large, and even a large one may not be real."], "caution": "Some of these results are doubtful; see the notes after them.", "structure": {"cell": {"a": 8.917, "c": 4.597}, "sites": [["V", "4f", 0.3921, 0.3921, 0], ["V", "8i", 0.1242, 0.4633, 0], ["V", "8j", 0.1787, 0.1787, 0.2545], ["Ni", "2a", 0, 0, 0], ["Ni", "8i", 0.068, 0.7408, 0]], "relaxed_in": "r²SCAN", "starting_structure": "a calculated one from the Open Quantum Materials Database"}, "values": {"magnetic_order": "ferrimagnetic", "kind_of_order_is_decided_in_this_method": false, "net_moment_μB_per_formula_unit": 0.36, "magnetisation_T": 0.11, "site_moments_μB": {"V1": -0.2, "V2": 0.13, "V3": 0.13, "Ni1": 0.3, "Ni2": 0.18}, "spin_polarisation_at_fermi_level_percent": -2, "list_of_orders": [{"order": "the ground state's order (spins opposed in all of the Ni1–V1 pairs at 2.67 Å and none of the Ni1–Ni1 pairs at 6.71 Å)", "energy_meV_per_magnetic_atom": 0}, {"order": "spins opposed in all of the Ni1–V3 pairs at 4.10 Å and half of the Ni1–Ni1 pairs at 6.71 Å (0.3 μB on only 1/5 of the Ni)", "energy_meV_per_magnetic_atom": 0.2}, {"order": "spins opposed in all of the Ni1–Ni1 pairs at 6.71 Å (no moment on V and 0.3 μB on only 1/5 of the Ni)", "energy_meV_per_magnetic_atom": 1.6}]}, "ground_state": {"method": "r²SCAN", "program": "dft", "energy_above_hull_meV_per_atom": 2}, "notes_on_the_results": {"notes": ["By their coarse meshes of k-points, the list's energies can be several meV off.", "The polarisation is averaged over about 0.1 eV, and is negative since it favours the minority spin.", "The magnetic order is undecided, since the lowest states are too close to rank with confidence. One of them has opposed spins and no net moment, and the values are for another. Spins are parallel out to 2.41 Å, and opposed in all of the Ni1–V1 pairs at 2.67 Å and in all of the Ni2–V1 pairs at 2.69 Å. DFT often gives a metal weak moments that the real one lacks, so this one's may not be real.", "This is the lowest state found from 14 collinear starts. The list's distances and energies, per magnetic atom, are from rougher runs with fewer k-points, on the structure relaxed from parallel spins. Some spins of a parallel start turned over by themselves, so there is no relaxed parallel state to compare with. The list leaves out the state without moments, which lies at +3.6. The atoms that count as magnetic here are 1/5 of the V and all of the Ni."]}}